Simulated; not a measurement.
{"formula": "La4InSnN", "space_group": "Cmcm", "property": "electric field gradients and quadrupole couplings", "method": {"name": "r²SCAN", "program": "dft", "known_error": "In our tests on 74 crystals, 83 quadrupole couplings of various elements lay typically 10% from the measured ones, and within 25% four times in five, though small ones can be far off."}, "notes": ["The gradients are for atoms at rest. Vzz is the tensor's principal value of largest size. A coupling is the size of eQVzz/h, for the isotope's tabulated quadrupole moment Q (Stone, IAEA, INDC(NDS)-0833, 2021). A site's number counts its element's sites in the structure's order.", "Spin–orbit coupling is left out, which can move the gradients at and beside In and Sn. In our tests it moved some heavy elements' by next to nothing, and Bi's in Bi₂Se₃ by over half."], "caution": "Some of these results are doubtful; see the notes after them.", "structure": {"cell": {"a": 7.047, "b": 17.24, "c": 7.057}, "sites": [["La", "4c", 0, 0.0771, 0.25], ["La", "4c", 0, 0.4141, 0.25], ["La", "8d", 0.25, 0.25, 0], ["In", "4c", 0, 0.6119, 0.25], ["Sn", "4c", 0, 0.8891, 0.25], ["N", "4c", 0, 0.2672, 0.25]], "relaxed_in": "r²SCAN", "starting_structure": "a calculated one from the Alexandria database"}, "values": {"sites": {"La1": {"Vzz_1e21_V_per_m2": 3.49, "asymmetry": 0.43, "isotope": "139La", "quadrupole_coupling_size_MHz": 17.4, "highest_NQR_line_MHz": 3.66}, "La2": {"Vzz_1e21_V_per_m2": -9.46, "asymmetry": 0.13, "isotope": "139La", "quadrupole_coupling_size_MHz": 47.1, "highest_NQR_line_MHz": 10.1}, "La3": {"Vzz_1e21_V_per_m2": -26.6, "asymmetry": 0.28, "isotope": "139La", "quadrupole_coupling_size_MHz": 133, "highest_NQR_line_MHz": 28.2}, "In": {"Vzz_1e21_V_per_m2": -0.25, "asymmetry": 0.48, "Vzz_axis": "along c (towards a neighbouring La)", "isotope": "115In", "quadrupole_coupling_size_MHz": 4.59, "highest_NQR_line_MHz": 0.751}, "Sn": {"Vzz_1e21_V_per_m2": -6.98, "asymmetry": 0.32}, "N": {"Vzz_1e21_V_per_m2": 3.63, "asymmetry": 0.03, "isotope": "14N", "quadrupole_coupling_size_MHz": 1.79, "highest_NQR_line_MHz": 1.36}}}, "ground_state": {"method": "r²SCAN", "program": "dft", "energy_above_hull_meV_per_atom": 65, "magnetic_order": "none"}, "notes_on_the_results": {"notes": ["At In, a coarser mesh of k-points changes the gradient by 23%.", "By Löwdin's projections, In's p orbital along the axis of Vzz holds 0.86 electrons, and the two across it 0.86 each on average. These counts move charge from anions to cations, so they compare only between sites with like neighbours, and to about 0.03 electron. In our tests an imbalance of under 0.2 electron followed the gradient poorly.", "At La1, La2, La3, Sn and N, a coarser mesh of k-points may change the gradient by up to a quarter, or by 0.04 × 10²¹ V/m² where it is small."]}, "run_times": {"this_property": ["r²SCAN single point with electric field gradients, 2 runs (14 atoms): 14 s (200 k-points) and 28 s (480 k-points) on 16 vCPUs (Intel Xeon).", "r²SCAN single point (14 atoms, 200 k-points): 24 s on 16 vCPUs (Intel Xeon).", "Together these used 18 vCPU-minutes."]}}